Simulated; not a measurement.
{"molecule": "SnCl(OH)", "what": "The cross section and rate for the ionisation of chloro(hydroxo)tin by electrons, with its polarisability, in the gas", "formula": "HClOSn", "ligands": {"OH": "hydroxo"}, "about": "Each species is calculated as one molecule in vacuum, in its lowest form found. Molecules are chosen to fill series, and some have never been made.", "series": ["The ions of MCl(OH), in the gas", "The ions of Sn(OH)X, in the gas", "The ions of SnClX, in the gas", "The ions of SnClₙ(OH), in the gas", "The ions of SnCl₂₋ₙ(OH)ₙ, in the gas", "The ions of SnCl(OH)ₙ, in the gas"], "method": {"structure": "The lowest form found of the neutral, a singlet, from starts that the learned potential OrbMol-v2 proposed. It was relaxed in ωB97X-D3(BJ), in PySCF.", "cross_section": "The binary-encounter-Bethe (BEB) model of Kim and Rudd (Phys. Rev. A 50, 3954), a formula with no fitted constant, on the binding and kinetic energies of Hartree–Fock orbitals from PySCF 2.15.1. Those are in def2-TZVP. The level with the largest share (90%) of the orbital that ωB97X-D3(BJ)'s ion lacks is moved to ωB97M-V's vertical ionisation energy, as is any that lies above that, and the others keep Hartree–Fock's energies, which are often too deep. The rates depend strongly on those levels, so they're rougher than the peak. It's the total over all the ions that a collision gives, but leaves out excitation followed by autoionisation. Orbitals of like energies are listed together. Atoms beyond Ne have that basis uncontracted, and SBKJC core potentials, after Huo and Kim (Chem. Phys. Lett. 319, 576). Ionisation from those cores is left out.", "on_G₀W₀'s_levels": "The same sum, on ωB97X-D3(BJ)'s orbitals in that basis, with their binding energies from PySCF's G₀W₀ (density-fitted, by analytic continuation), and with no level moved. Each estimates a band of the photoelectron spectrum, without spin–orbit coupling, though beyond about 20 eV a real band often breaks up into satellites. Levels that DFT puts deeper than 40 eV only keep DFT's energies, and are marked so. A level's make-up is Löwdin's, in the free atoms' orbitals.", "dipole_and_polarisability": "ωB97M-V without its VV10 term, in PySCF, with all electrons in x2c-TZVPPall and diffuse functions. The polarisability is the electronic part alone, from the dipole in small static fields."}, "checks_against_measurements": ["On 13 measured peak cross sections of main-group molecules (etchants, CO2 and halides of Si, Ga, Ge and Sn), BEB on Hartree–Fock's levels is off by a mean of 1.54 Å² (20.6%), and it misses the limits that were set beforehand (20% in values, 50% in their differences, and 85% of those with the right sign). Its mean signed error is -9.8%, and its largest is 3.71 Å². Its differences between related molecules are 38% off, and 10 of the 11 that are clearly not zero have the right sign. On those 13, BEB on G₀W₀'s levels is off by 22.7%, and misses the limits too. On 7 more (alcohols, oxides of nitrogen and C2H2), which are too few to judge, the two are off by 12.5% and 20.6%, or 16.1% and 19.5% with a rough value for SiMe4.", "The rates, and the cross sections away from the peak, aren't checked.", "On 240 measured photoelectron bands up to 20 eV, of 50 small closed-shell molecules with no metal (matched in order), G₀W₀ is off by a mean of 0.24 eV (1.6%) and at most 1.0 eV, which passes the limit of 3% that was set beforehand. On 58 measured first bands of closed shells, many with heavy atoms, G₀W₀ is off by a mean of 0.15 eV (1.3%) and at most 0.5 eV, which passes the limit of 3% that was set beforehand. Radicals' aren't checked.", "On 16 measured polarisabilities (of hydrides, halides, three metallocenes and OsO4), ωB97M-V is off by a mean of 0.31 Å³ (3.6%), which passes the limit of 6% that was set beforehand, as do its trends. It had no case like this one, so this counts as unchecked."], "vertical_ionisation_energy_eV": {"ωB97M-V": 10.26, "PBE0-D3(BJ)": 10.11, "r²SCAN-D4": 10.02, "B2GP-PLYP-D3(BJ)": 10.28, "CCSD(T)": 10.32}, "Hartree–Fock_orbitals_[binding_eV,kinetic_eV,electrons]": [[10.3, 18.3, 2, "moved to the ionisation energy"], [12.2, 25.9, 4], [13.4, 52.1, 2], [13.5, 38.3, 2], [16.0, 35.7, 2], [18.5, 39.9, 2], [28.8, 14.3, 2], [35.3, 71.5, 2], [559.0, 794.5, 2]], "BEB_cross_section_Å²": {"12 eV": 0.294, "15 eV": 1.45, "20 eV": 3.52, "30 eV": 6.21, "50 eV": 8.24, "70 eV": 8.58, "100 eV": 8.24, "200 eV": 6.41, "500 eV": 3.71, "1000 eV": 2.23}, "its_peak": {"eV": 70, "Å²": 8.58}, "BEB_rate_coefficient_for_Maxwellian_electrons_m³_per_s": {"kT = 2 eV": {"value": 2.1e-16, "with_the_methods'_highest_and_lowest_ionisation_energies": [2.1e-16, 2.3e-16]}, "kT = 3 eV": {"value": 1.8e-15, "with_the_methods'_highest_and_lowest_ionisation_energies": [1.8e-15, 2e-15]}, "kT = 5 eV": {"value": 1.2e-14, "with_the_methods'_highest_and_lowest_ionisation_energies": [1.2e-14, 1.3e-14]}, "kT = 10 eV": {"value": 6.3e-14, "with_the_methods'_highest_and_lowest_ionisation_energies": [6.3e-14, 6.4e-14]}}, "on_G₀W₀'s_levels": {"G₀W₀_levels_[binding_eV,kinetic_eV,electrons,make-up]": [[10.3, 22.4, 2, "34% Sn 5s, 30% Cl 3p"], [11.4, 30.8, 2, "75% Cl 3p"], [11.4, 35.6, 2, "65% Cl 3p, 34% O 2p"], [12.0, 41.4, 2, "58% O 2p, 30% Cl 3p"], [12.3, 38.8, 2, "47% O 2p, 43% Cl 3p"], [14.8, 35.3, 2, "34% O 2p, 29% Cl 3p"], [17.1, 35.4, 2, "52% O 2p, 29% Sn 5s"], [24.3, 14.5, 2, "88% Cl 3s"], [30.2, 71.8, 2, "74% O 2s"], [522.7, 793.9, 2, "100% O 1s", "DFT's"]], "BEB_cross_section_Å²": {"12 eV": 0.363, "15 eV": 1.79, "20 eV": 4.08, "30 eV": 6.99, "50 eV": 9.17, "70 eV": 9.5, "100 eV": 9.09, "200 eV": 7.05, "500 eV": 4.06, "1000 eV": 2.44}, "its_peak": {"eV": 68, "Å²": 9.51}, "BEB_rate_coefficient_for_Maxwellian_electrons_m³_per_s": {"kT = 2 eV": 2.6e-16, "kT = 3 eV": 2.2e-15, "kT = 5 eV": 1.4e-14, "kT = 10 eV": 7.1e-14}, "agreement": "Its first level, at 10.31 eV, is within 1% of ωB97M-V's vertical ionisation energy. Its peak is 11% above that on Hartree–Fock's levels, and its rate at kT = 3 eV is 20% above theirs."}, "in_ωB97M-V": {"dipole_moment_D": 1.9, "mean_polarisability_Å³": 8.82}, "atoms_in_ωB97X-D3(BJ)_Å": "Sn 0.000 0.000 0.000; Cl 1.770 1.575 0.128; O 1.110 -1.571 0.389; H 2.044 -1.389 0.535", "run_times": ["ωB97X-D3(BJ) relaxations of a neutral species, with its vibrations, and its single points in four functionals and with spin–orbit coupling, and its ions at that structure, its Hartree–Fock orbitals and its dipole in small fields, in PySCF (4 atoms): 132 s on 4 vCPUs (AMD EPYC).", "ωB97X-D3(BJ) single points of a neutral and its cation, with the neutral's Hartree–Fock orbitals and G0W0 levels, in PySCF (4 atoms): 38 s on 4 vCPUs (Intel Xeon)."]}